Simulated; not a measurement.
{"material": "amorphous SiO₂/largely crystalline HfO₂ with an oxide layer of 75% Ce and 25% Eu", "family": "dipole layers between amorphous silica and largely crystalline hafnia", "design": {"dopant": "Eu", "codopant": "Ce", "share": 75}, "added_cations_1e14_per_cm2": {"Ce": 5.44, "Eu": 1.81}, "method": "Learned potentials made this structure. NEP89 quenched the two films, and PET-MAD relaxed them, and then, with every mass set to 25 u, melted the middle of the stack at 5000 K, held it at 3200 K for 4.5 ps, cooled it to 1400 K in 9 ps and then to 100 K, and relaxed it. r²SCAN in VASP at 420 eV (PAW, Γ point, dipole correction) then relaxed it for up to 12 steps, towards 0.12 eV/Å. Atoms tagged 0 stayed where the potentials put them, and those tagged 2 moved as one body. A threshold shift is the vacuum step of a blank, which is the same stack with a layer of HfO₂, less this stack's. The learned potential is poor for open 4f shells, so it melted Y in place of Eu, and only the DFT relaxation tells the two apart. There Eu is trivalent, with its 4f electrons held in the core, so their levels are left out of the gap. Our DFT code has no PAW file of Eu, Gd or Yb with 4f in the core, so VASP calculated these cells. The undoped ones are our DFT code's.", "check_against_measurements": "This method missed its check: for six elements, differences between mean shifts were 0.32 V off, where 0.25 was allowed and predicting no change gives 0.44. That supports a large change's direction, and not its size. The other quantities are unchecked. No measured shift was compared for Ce. No measured shift was compared for Eu.", "limits": "There is no silicon channel, gate metal or fixed charge, and the layer was put at the interface by hand. The potentials have no explicit long-range electrostatics. PET-MAD's energies favour large dipoles more than r²SCAN's do, so it probably exaggerates differences between layers. The slab's free faces can set its gap. The melt's height is fixed by an assumed volume for each oxide, which the added thickness mostly repeats.", "note": "This is one small glass. Its step scatters from glass to glass by 0.6 to 1.2 V, depending on the layer, so only the mean of many is a prediction. A state's shares are of its weight inside VASP's PAW spheres, and another division would give other shares.", "zero_of_the_shifts": "The blank only adds HfO₂ to HfO₂, which should shift nothing, yet its vacuum step lies 0.26 ± 0.05 V from that of the stack with no layer, for an unknown cause. So the zero of these shifts is unsure by about that much, and those from the blank were mostly more negative than the measured ones.", "threshold_shift_of_all_cells_V": {"mean": -0.483, "standard_error": 0.062, "cells": 123, "mean_from_the_stack_with_no_layer": -0.203}, "r2SCAN": {"vacuum_step_hafnia_less_silica_eV": -1.545, "slab_gap_eV": 0.876, "highest_filled_state_shares": {"O": 0.93, "Si": 0.0, "Hf": 0.0, "Ce": 0.02, "Eu": 0.04}, "lowest_empty_state_shares": {"O": 0.01, "Si": 0.0, "Hf": 0.0, "Ce": 0.99, "Eu": 0.0}, "threshold_shift_V": 0.278, "largest_force_left_eV_per_angstrom": 2.854, "dopants": {"Ce": {"effective_coordination_number": 5.01, "oxygen_bond_angstrom": 2.245, "share_of_its_oxygens_on_Si": 0.56, "share_of_its_oxygens_on_Hf": 0.41}, "Eu": {"effective_coordination_number": 5.85, "oxygen_bond_angstrom": 2.33, "share_of_its_oxygens_on_Si": 0.62, "share_of_its_oxygens_on_Hf": 0.46}}, "Si_O_Si_bridges": 40, "oxygens_on_one_Si": 17, "O_O_bonds": 0}, "structure_from_the_learned_potentials": {"cell_angstrom": [10.5, 10.5, 29.0], "elements": "O O Si O O O O O O Si Si O Si Si Si O O O Si O O O Si O O O Si Si O O Si O O O Si O Si O O Si O O O O O Si O Si O Si Si O O Si Si Si O O O O O Si O O O O Si Si O O O O Hf O O Hf Hf O O Hf O O O Hf O O O O O O O O O Hf O O O Hf Hf O O Hf O Hf O O Hf O Hf O Hf O O O Hf O Hf Hf O O O O O Hf Hf O Hf Hf Hf Hf O O O O O O Hf O O O O Hf O O Ce Ce O O Eu O O O Ce Ce O O Eu O O O O O O O O Ce Ce", "tags": "01111011100000101111101111100001011011100010001001100011011011101101010121122121111122211211222211222111122221212111122222112112111111221122222211111111111111111111111", "positions_angstrom": [[4.499, 5.243, 7.894], [2.099, 2.738, 9.504], [9.041, 5.919, 12.641], [4.442, 5.967, 14.026], [4.437, 9.998, 11.965], [5.368, 9.921, 7.724], [5.85, 8.572, 16.465], [8.582, 0.453, 10.001], [8.527, 6.147, 11.102], [0.792, 3.009, 8.545], [7.914, 2.068, 6.27], [8.447, 5.785, 8.404], [2.76, 0.124, 5.53], [0.438, 2.083, 5.76], [7.861, 6.648, 9.679], [2.792, 8.955, 5.116], [0.386, 2.405, 18.087], [8.241, 8.248, 9.592], [0.858, 3.817, 13.219], [8.824, 0.751, 15.881], [2.376, 8.427, 11.461], [0.823, 3.657, 5.375], [3.122, 9.78, 11.031], [7.406, 2.764, 10.905], [8.072, 3.308, 15.514], [6.296, 1.202, 12.785], [2.622, 2.264, 10.975], [3.788, 9.513, 7.918], [1.086, 4.467, 7.826], [6.609, 2.054, 5.265], [2.963, 7.455, 5.947], [3.88, 5.775, 10.556], [4.731, 3.863, 5.64], [7.861, 5.539, 13.667], [4.996, 5.396, 9.456], [4.02, 1.155, 5.111], [5.769, 2.56, 10.52], [0.514, 2.721, 14.368], [7.344, 10.106, 18.169], [8.201, 5.135, 6.947], [9.337, 1.757, 5.517], [6.716, 5.608, 6.378], [1.821, 3.136, 12.074], [8.079, 3.522, 6.974], [2.84, 0.066, 7.149], [6.01, 0.874, 8.14], [6.252, 6.449, 9.635], [5.057, 2.26, 5.798], [9.622, 5.495, 6.176], [8.926, 1.957, 10.593], [5.944, 10.11, 12.566], [3.342, 8.028, 7.424], [1.396, 0.926, 5.07], [5.08, 5.308, 6.365], [9.6, 8.858, 13.236], [4.944, 4.599, 14.743], [7.493, 1.018, 7.461], [9.577, 9.252, 11.676], [1.624, 5.212, 13.542], [1.676, 6.366, 5.964], [6.932, 9.411, 11.497], [7.776, 1.944, 16.282], [9.928, 2.758, 9.508], [4.261, 6.503, 5.567], [3.534, 9.632, 9.486], [5.801, 3.614, 13.748], [0.707, 5.04, 6.314], [8.33, 9.487, 10.665], [0.707, 1.94, 7.342], [0.218, 9.496, 14.218], [5.08, 1.998, 7.411], [9.424, 1.919, 12.099], [9.088, 4.658, 22.391], [0.302, 10.201, 18.198], [9.126, 7.411, 19.986], [3.837, 2.071, 23.497], [7.337, 2.072, 23.499], [5.689, 9.639, 14.117], [5.586, 6.02, 23.872], [7.299, 9.698, 15.578], [2.294, 6.392, 16.27], [5.689, 10.154, 20.251], [9.08, 10.139, 20.19], [9.086, 8.796, 18.462], [0.333, 8.795, 22.115], [9.089, 3.216, 23.921], [3.836, 8.794, 22.112], [5.57, 7.434, 20.048], [2.023, 9.066, 16.429], [3.84, 6.072, 21.913], [2.111, 7.458, 19.95], [5.625, 4.924, 20.146], [7.331, 8.793, 22.114], [9.081, 9.907, 22.398], [7.334, 6.074, 21.913], [9.082, 0.772, 23.871], [9.905, 4.495, 12.634], [2.111, 8.956, 18.491], [5.584, 9.91, 22.401], [7.341, 3.544, 22.105], [2.086, 3.213, 23.915], [0.338, 1.015, 19.753], [5.688, 2.127, 19.713], [3.838, 6.301, 19.774], [9.081, 4.888, 20.274], [0.337, 6.074, 21.912], [5.589, 4.66, 22.39], [5.585, 0.775, 23.878], [0.333, 7.317, 23.501], [9.679, 5.733, 16.001], [3.835, 7.318, 23.501], [8.155, 9.102, 13.887], [9.081, 8.462, 23.926], [2.084, 4.927, 20.303], [9.235, 3.657, 18.642], [0.355, 7.662, 18.113], [7.33, 6.217, 19.812], [0.335, 2.071, 23.495], [2.084, 6.018, 23.868], [3.839, 3.542, 22.103], [2.085, 0.772, 23.868], [0.333, 0.823, 21.912], [4.266, 2.455, 11.29], [7.355, 0.973, 19.737], [7.331, 7.318, 23.502], [6.362, 1.198, 15.841], [2.081, 3.637, 18.675], [2.084, 9.905, 22.396], [5.607, 8.839, 18.58], [0.38, 6.346, 19.793], [3.89, 7.67, 18.113], [9.087, 2.19, 20.01], [2.03, 10.19, 20.201], [2.047, 2.207, 20.102], [3.842, 0.823, 21.914], [2.084, 8.461, 23.924], [3.87, 1.105, 19.739], [7.602, 4.9, 18.168], [7.332, 0.824, 21.915], [0.337, 3.543, 22.101], [5.582, 8.465, 23.93], [2.088, 4.657, 22.39], [9.085, 6.02, 23.87], [5.587, 3.218, 23.916], [7.772, 6.075, 16.101], [0.79, 0.786, 15.494], [7.33, 7.512, 18.265], [5.709, 5.136, 16.108], [7.982, 3.142, 13.28], [3.649, 4.959, 18.308], [5.852, 1.157, 9.704], [3.889, 3.467, 15.272], [0.646, 7.386, 15.675], [4.598, 1.668, 14.31], [8.796, 8.412, 16.38], [2.723, 0.859, 14.89], [5.448, 3.731, 18.168], [3.901, 10.136, 18.382], [3.629, 2.396, 18.143], [0.37, 4.893, 18.388], [9.916, 7.2, 13.215], [2.585, 7.848, 14.088], [7.696, 2.289, 17.884], [5.598, 3.911, 9.692], [2.296, 0.685, 11.179], [3.9, 7.661, 15.69], [2.889, 6.554, 12.378]]}, "structure_after_r2SCAN": {"cell_angstrom": [10.5, 10.5, 29.0], "elements": "O O Si O O O O O O Si Si O Si Si Si O O O Si O O O Si O O O Si Si O O Si O O O Si O Si O O Si O O O O O Si O Si O Si Si O O Si Si Si O O O O O Si O O O O Si Si O O O O Hf O O Hf Hf O O Hf O O O Hf O O O O O O O O O Hf O O O Hf Hf O O Hf O Hf O O Hf O Hf O Hf O O O Hf O Hf Hf O O O O O Hf Hf O Hf Hf Hf Hf O O O O O O Hf O O O O Hf O O Ce Ce O O Eu O O O Ce Ce O O Eu O O O O O O O O Ce Ce", "tags": "01111011100000101111101111100001011011100010001001100011011011101101010121122121111122211211222211222111122221212111122222112112111111221122222211111111111111111111111", "positions_angstrom": [[4.499, 5.243, 7.894], [2.064, 2.705, 9.537], [9.224, 5.983, 12.461], [4.594, 5.942, 13.596], [4.399, 9.727, 11.854], [5.368, 9.921, 7.724], [6.291, 8.365, 16.047], [8.648, 0.454, 9.82], [8.634, 6.237, 10.992], [0.792, 3.009, 8.545], [7.914, 2.068, 6.27], [8.447, 5.785, 8.404], [2.76, 0.124, 5.53], [0.438, 2.083, 5.76], [7.853, 6.668, 9.616], [2.792, 8.955, 5.116], [0.799, 2.207, 17.608], [8.23, 8.249, 9.414], [0.944, 3.88, 13.228], [9.077, 0.739, 15.509], [2.205, 8.4, 11.298], [0.823, 3.657, 5.375], [3.009, 9.746, 10.984], [7.563, 2.775, 10.774], [8.248, 3.333, 15.354], [6.111, 1.336, 12.09], [2.604, 2.249, 11.003], [3.788, 9.513, 7.918], [1.086, 4.467, 7.826], [6.609, 2.054, 5.265], [2.963, 7.455, 5.947], [3.823, 5.755, 10.418], [4.731, 3.863, 5.64], [8.06, 5.637, 13.519], [5.032, 5.26, 9.454], [4.02, 1.155, 5.111], [5.835, 2.39, 10.756], [0.516, 2.756, 14.305], [7.736, 9.965, 17.704], [8.201, 5.135, 6.947], [9.337, 1.757, 5.517], [6.716, 5.608, 6.378], [1.913, 3.253, 12.083], [8.079, 3.522, 6.974], [2.84, 0.066, 7.149], [6.01, 0.874, 8.14], [6.264, 6.349, 9.668], [5.057, 2.26, 5.798], [9.622, 5.495, 6.176], [8.983, 1.933, 10.461], [5.936, 10.156, 12.214], [3.342, 8.028, 7.424], [1.396, 0.926, 5.07], [5.08, 5.308, 6.365], [9.834, 8.869, 12.982], [5.18, 4.65, 14.37], [7.493, 1.018, 7.461], [9.683, 9.247, 11.431], [1.617, 5.287, 13.674], [1.676, 6.366, 5.964], [7.025, 9.399, 11.316], [8.039, 1.904, 15.989], [9.918, 2.822, 9.433], [4.261, 6.503, 5.567], [3.463, 9.704, 9.457], [6.044, 3.621, 13.435], [0.707, 5.04, 6.314], [8.412, 9.487, 10.457], [0.707, 1.94, 7.342], [0.452, 9.557, 13.92], [5.08, 1.998, 7.411], [9.571, 1.82, 11.942], [9.537, 4.407, 21.934], [0.677, 10.053, 17.727], [9.563, 7.189, 19.566], [4.286, 1.82, 23.039], [7.786, 1.821, 23.041], [5.954, 9.932, 13.864], [6.035, 5.769, 23.414], [7.587, 9.67, 15.316], [2.764, 6.279, 15.996], [6.162, 9.921, 19.82], [9.502, 9.929, 19.741], [9.526, 8.614, 18.078], [0.782, 8.543, 21.658], [9.538, 2.964, 23.463], [4.285, 8.542, 21.655], [6.006, 7.208, 19.638], [2.464, 8.915, 16.082], [4.289, 5.821, 21.456], [2.551, 7.221, 19.539], [6.062, 4.704, 19.717], [7.78, 8.541, 21.656], [9.53, 9.655, 21.941], [7.783, 5.822, 21.456], [9.531, 0.521, 23.414], [10.076, 4.552, 12.436], [2.566, 8.721, 18.098], [6.033, 9.659, 21.944], [7.79, 3.292, 21.648], [2.534, 2.962, 23.457], [0.76, 0.821, 19.321], [6.079, 1.893, 19.307], [4.277, 6.078, 19.358], [9.524, 4.668, 19.839], [0.786, 5.823, 21.454], [6.038, 4.409, 21.932], [6.034, 0.524, 23.42], [0.782, 7.066, 23.044], [9.982, 5.654, 15.684], [4.284, 7.067, 23.044], [8.379, 9.015, 13.654], [9.53, 8.21, 23.468], [2.518, 4.693, 19.861], [9.656, 3.495, 18.223], [0.781, 7.506, 17.749], [7.763, 6.018, 19.412], [0.784, 1.819, 23.038], [2.533, 5.767, 23.41], [4.288, 3.291, 21.646], [2.534, 0.52, 23.411], [0.782, 0.572, 21.455], [4.205, 2.378, 11.374], [7.778, 0.784, 19.327], [7.78, 7.066, 23.045], [6.616, 1.214, 15.557], [2.507, 3.444, 18.226], [2.533, 9.654, 21.939], [6.033, 8.638, 18.205], [0.819, 6.134, 19.378], [4.334, 7.504, 17.759], [9.554, 1.989, 19.569], [2.446, 9.968, 19.743], [2.458, 1.991, 19.641], [4.291, 0.572, 21.457], [2.533, 8.21, 23.467], [4.275, 0.899, 19.3], [8.034, 4.773, 17.769], [7.781, 0.572, 21.458], [0.786, 3.292, 21.644], [6.031, 8.213, 23.473], [2.537, 4.406, 21.932], [9.534, 5.769, 23.412], [6.036, 2.966, 23.459], [8.049, 6.124, 15.836], [0.991, 0.677, 15.323], [7.756, 7.38, 17.9], [5.96, 5.276, 15.676], [8.286, 3.219, 13.101], [4.06, 4.757, 17.892], [5.859, 1.12, 9.709], [4.15, 3.519, 14.985], [1.025, 7.131, 15.313], [4.755, 1.697, 14.076], [9.178, 8.34, 16.026], [2.916, 0.896, 14.589], [5.883, 3.525, 17.725], [4.353, 9.942, 17.96], [4.029, 2.171, 17.702], [0.801, 4.696, 17.96], [10.183, 7.218, 12.978], [2.747, 7.794, 13.805], [8.086, 2.131, 17.598], [5.53, 3.784, 9.899], [2.259, 0.675, 11.276], [4.241, 7.592, 15.328], [2.818, 6.498, 12.125]]}, "run_times": ["melt and quench of 2 cells with the learned potential PET-MAD, 64 runs (167 atoms): 2,068 to 5,262 s each on 4 vCPUs (AMD EPYC, Intel Xeon).", "r²SCAN relaxation in VASP, 128 runs (167 atoms): 1,281 to 13,931 s each on 16 vCPUs (AMD EPYC, Intel Xeon).", "HSE06 single point in VASP, 4 runs (167 atoms): 1,666 to 3,541 s each on 16 vCPUs (AMD EPYC, Intel Xeon)."]}